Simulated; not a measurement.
{"material": "amorphous Zr₆₀Ta₃₄Si₆", "nominal_atomic_percent": {"Si": 6.0, "Ta": 34.0, "Zr": 60.0}, "how_its_cells_were_made": "The learned potential PET-MAD-S 1.6 cooled 6 melts of about 100 atoms (starting temperature 2500 to 2900 K) at 28 to 32 K/ps, with its pressure corrected to DFT's, to 45% of their starting temperature, and then to 300 K in a few ps. VASP, in r²SCAN at one k-point, without spin, then relaxed each glass's atoms and volume at 0 K. So fast a quench leaves more disorder than a real glass has, and the composition may really crystallise or unmix.", "cell": "Number 4 of 6. One cell's values scatter about the glass's.", "atoms_in_the_cell": {"Si": 6, "Ta": 34, "Zr": 60}, "structure": {"method": "A learned potential's quench, relaxed in r²SCAN by VASP.", "cubic_cell_side_angstrom": 12.818, "positions_angstrom": {"Si": [[3.34, 8.19, 9.14], [4.09, 9.73, 4.16], [7.89, 9.97, 4.06], [1.8, 3.79, 4.65], [8.66, 1.85, 9.12], [12.81, 5.46, 12.75]], "Ta": [[4.76, 2.69, 0.6], [7.45, 5.84, 6.36], [4.39, 0.15, 8.01], [6.05, 0.68, 5.72], [6.48, 3.42, 4.98], [8.61, 7.51, 3.96], [5.99, 8.1, 5.1], [2.84, 12.33, 10.53], [0.98, 12.14, 12.76], [5.24, 0.78, 10.96], [0.41, 11.13, 9.55], [5.12, 1.59, 3.16], [10.99, 0.32, 5.55], [7.07, 3.64, 1.81], [4.99, 6.87, 10.66], [9.29, 2.03, 0.96], [1.35, 3.48, 7.27], [3.85, 12.8, 0.85], [11.04, 0.04, 0.31], [10.25, 6.12, 6.7], [9.58, 7.92, 11.67], [3.97, 8.02, 0.23], [5.61, 7.81, 7.77], [3.17, 2.21, 9.24], [5.45, 5.82, 0.67], [10.67, 8.04, 8.96], [8.01, 7.18, 9.18], [2.48, 1.77, 12.04], [6.09, 5.27, 8.86], [0.78, 8.51, 8.68], [11.91, 4.02, 5.52], [12.0, 8.26, 6.38], [8.0, 1.52, 3.6], [8.17, 6.66, 1.38]], "Zr": [[4.39, 3.99, 10.95], [3.95, 4.27, 3.09], [10.21, 4.6, 0.8], [12.5, 8.24, 11.5], [10.98, 10.7, 11.19], [2.81, 10.63, 8.03], [4.42, 5.46, 5.95], [8.95, 2.34, 6.34], [5.71, 10.64, 6.42], [3.06, 8.29, 6.35], [7.12, 12.57, 8.53], [6.07, 2.67, 8.09], [1.25, 6.27, 5.39], [12.62, 2.57, 0.41], [1.96, 6.62, 11.02], [0.2, 12.31, 2.91], [11.11, 2.14, 3.21], [6.86, 0.56, 0.86], [8.39, 10.01, 9.48], [1.21, 0.54, 7.83], [10.6, 0.04, 8.69], [11.43, 6.87, 4.04], [8.96, 4.45, 8.65], [11.06, 7.37, 1.23], [2.83, 10.28, 1.79], [8.5, 12.51, 11.35], [10.85, 10.54, 7.56], [8.53, 11.97, 5.85], [10.94, 5.64, 10.66], [3.47, 7.24, 3.2], [5.27, 10.21, 9.7], [7.27, 2.69, 11.4], [6.08, 8.71, 2.16], [11.98, 10.18, 1.36], [10.36, 2.62, 11.09], [11.53, 2.83, 8.15], [7.81, 5.44, 11.59], [5.53, 10.9, 12.55], [6.32, 5.9, 3.52], [0.23, 4.7, 2.65], [9.5, 12.22, 2.76], [10.68, 9.99, 4.32], [1.22, 7.53, 1.37], [6.92, 8.42, 12.0], [1.07, 9.14, 3.99], [12.77, 5.8, 8.24], [8.59, 8.72, 6.59], [12.77, 0.93, 10.63], [2.46, 9.68, 11.33], [9.16, 4.53, 3.89], [8.75, 9.94, 1.06], [0.92, 3.84, 10.42], [0.38, 11.11, 6.0], [5.94, 11.68, 3.24], [2.55, 4.73, 0.5], [3.09, 5.48, 8.54], [0.64, 1.44, 5.08], [2.19, 1.88, 2.42], [3.68, 2.33, 5.9], [3.16, 12.22, 4.81]]}}, "density": {"method": "The volume that VASP's r²SCAN gave after the learned potential's quench.", "known_error": "Against 31 measured amorphous metals it was 3% high on average, and its root-mean-square error in a change was 9%.", "g_per_cm3": 9.3}, "resistivity": {"method": "Calculated by the Kubo–Greenwood formula, in r²SCAN without spin, by our plane-wave PAW DFT code, at 500 eV on a shifted 3×3×3 mesh. The formula's delta function is broadened to a half-width of 0.1 eV at 1/e of its height. The conductivity is averaged over the axes. The structure is VASP's relaxed one, with no thermal motion, so the temperature enters only by the Fermi function. Spin–orbit coupling, localisation beyond the cell, and a real sample's impurities, voids and surfaces are left out.", "known_error": "It narrowly missed our bar on 93 measured amorphous metals with under 40% of Mn, Fe and Co. It was about 10% low on average, and the root-mean-square error of the logarithm was 26% (32% among films), against 53% for one constant. By a split made afterwards, the 71 that are based on transition metals give 21% against 28%, with 83% of clearly different pairs in the right order, where our bar is 85%. All ten that measure over 300 µΩ cm came out at 0.4 to 0.7 of that. Only one of the 93 held nitrogen, and none was a boride or phosphide of an early transition metal.", "cautions": ["Some of these results are doubtful; see the notes after them."], "at_300_k_microohm_cm": 152.0, "at_other_broadenings_microohm_cm": {"0.05 eV": 160.0, "0.2 eV": 146.0, "0.4 eV": 140.0}, "notes_on_the_results": {"cautions": ["In this cell, the program found no broadening at which the conductivity is level at 300 K.", "Among the checked alloys that were calculated at 100 to 200 µΩ cm, one constant did as well as this method (22%), so a small difference from another such alloy may not be real."]}}, "density_of_states": {"method": "Our sums over the same levels, in r²SCAN without spin, by our plane-wave PAW DFT code, each broadened by exp(−x²/s²) with s = 0.15 eV, and counting both spins.", "known_error": "It wasn't checked against measurements. A measured Sommerfeld coefficient is larger than the bare one, by the electrons' coupling to vibrations and spins.", "at_the_fermi_level_per_ev_and_atom": 0.99}, "run_times": ["r²SCAN ground state and Kubo–Greenwood sums in our DFT code (100 atoms): 401 s on 16 vCPUs (AMD EPYC)."]}